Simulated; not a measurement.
{"formula": "MnPd7As2", "space_group": "I4/mmm", "property": "orbital make-up of the electronic states", "method": {"name": "r²SCAN, with Löwdin's projections of the states", "program": "our DFT code", "known_error": "In our tests on 61 crystals, our DFT code and VASP agreed within 0.05 eV on a centre and 1 point on a share nine times in ten, but another choice of orbitals often changes a share by 10 to 60% of itself, and typically moves a centre by 0.1 eV, or by 0.3 for an early metal's d and 0.7 for a metal's p."}, "notes": ["Our DFT code projects the states on free atoms' orbitals, made orthogonal by Löwdin's method, and our own script averages over energy, so counts and shares are approximate.", "A shell's centre is the mean energy of the middle 80% of its filled states, over all its element's atoms, and its marks are the means around their 10% and 90% points. Its count includes its share of the bonds, so a formally empty shell has one too.", "Energies are from the Fermi level, and states are counted down to −12 eV, or −17 for As 4s and As 4p. A shell may have gaps between its marks, so its centre is a mean and needn't be a level. Weight in a distant band can pull a mark far out, and the centre too.", "Densities of states are of both spins, and are converged to about 5%, except beside narrow peaks and in dips. Those at the Fermi level are averaged over about 0.1 eV, so beside a steep edge they take in its tail.", "The rest of the states lies in shells that aren't named, such as most elements' outer s, or in no orbital, as between the atoms. Most metals' empty p shells aren't projected on, so their neighbours' counts and shares take in part of that weight.", "The remaining notes are on the crystal's structure and ground state.", "r²SCAN can give a metal moments that are too large, or that the real one lacks, and can choose the wrong order."], "values": {"filled_shells": {"Mn 3d": {"electrons_per_atom": 5.4, "centre_eV": -3.05, "lower_mark_eV": -4.6, "upper_mark_eV": -1.3}, "Pd 4d": {"electrons_per_atom": 9.3, "centre_eV": -3.18, "lower_mark_eV": -5.2, "upper_mark_eV": -1.4}, "As 4s": {"electrons_per_atom": 1.6, "centre_eV": -12.27, "lower_mark_eV": -13.1, "upper_mark_eV": -4.6}, "As 4p": {"electrons_per_atom": 3.5, "centre_eV": -5.02, "lower_mark_eV": -6.6, "upper_mark_eV": -1.0}}, "states_at_the_fermi_level_per_eV_per_atom": 0.36, "mean_states_per_eV_per_atom_in_ranges_from_the_fermi_level": {"−1.5 to 0 eV": 0.66, "−0.3 to 0 eV": 0.35, "0 to 0.3 eV": 0.43, "0 to 1.5 eV": 0.38}, "shares_at_the_fermi_level_percent": {"Pd 4d": 48, "As 4p": 25, "Mn 3d": 4, "As 4s": 3, "the rest": 20}, "states_at_the_fermi_level_per_eV_per_atom_of_its_element": {"Mn 3d": 0.14, "Pd 4d": 0.25, "As 4s": 0.054, "As 4p": 0.46}}, "structure": {"cell": {"a": 3.989, "c": 20.085}, "sites": [["Mn", "2a", 0, 0, 0], ["Pd", "2b", 0, 0, 0.5], ["Pd", "4d", 0, 0.5, 0.25], ["Pd", "8g", 0, 0.5, 0.0971], ["As", "4e", 0, 0, 0.3301]], "relaxed_in": "r²SCAN", "starting_structure": "a calculated one from the Alexandria database"}, "ground_state": {"method": "r²SCAN", "program": "our DFT code", "energy_above_hull_meV_per_atom": 19, "magnetic_order": "ferromagnetic"}, "notes_on_the_results": {"notes": ["Within 1.5 eV of the Fermi level the density of states, per eV and atom and averaged over about 0.1 eV, is highest (1.39) at the lower end of that range. Within 1.5 eV of the Fermi level it is lowest (0.25) at +1.05 eV."]}, "run_times": {"this_property": ["Our DFT code, r²SCAN single point with density of states (10 atoms, 9×9×9 k-mesh, 17×17×17 k-mesh for the density of states, spin-polarised): 97 s on 16 vCPUs (AMD EPYC)."]}}